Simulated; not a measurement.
{"formula": "AgGaTe2", "space_group": "I-42d", "property": "barrier to an ion's migration", "of": {"ion": "Ag", "charge": 1, "mechanism": "interstitial", "path": "the easiest"}, "method": {"name": "HSE06 in a supercell, on paths from nudged elastic bands in the learned potential PET-MAD", "program": "Our DFT code, with UPET 0.3.1 and ASE 3.30 for the paths", "known_error": "In our tests on 21 barriers of charged defects in insulators, nearly all of them vacancies, HSE06 missed the measured one by 0.16 eV on average and was too low in 17, where r²SCAN missed by 0.13 eV."}, "notes": ["The barrier is the least energy, above the lowest form of one isolated interstitial, at which the hops that were found join into an endless path. The energy to make the interstitial, its binding to other defects, and zero-point motion are left out.", "The supercell has 64 atoms and repeats every 12.7 Å, with the crystal's lattice held. The interstitial is made by adding Ag⁺, against a uniform background charge, so no polaron goes with it. The lattice is r²SCAN+rVV10's, and HSE06's own could give another barrier. Nothing is added to HSE06 for the dispersion forces that the ground state's method has. The potential has no notion of charge, so its own energies may be those of another charge.", "The potential's own figures, the hops' lengths and the size corrections come from structures that the learned potential PET-MAD relaxed and DFT didn't. The potential was trained on r²SCAN, and has no notion of charge.", "Each energy has its own size correction, for the strain between the defect and its periodic copies, which the potential finds in a cell of 320 atoms.", "HSE06 samples the supercell's whole zone with a mesh of 4 k-points.", "Fixed settings of the search for hops, unless a run says otherwise: BFGS relaxes the defect's forms to 0.015 eV/Å or for 150 steps, whichever comes first. Each hop is first relaxed halfway along, in up to 5 of the roomiest ways past the atoms in between. Only hops that may bear on a barrier, and a few more, get a band, by one of those ways. Another way gets one only if its middle lies below that band's top, so a lower way can be missed. A band starts with 5 to 9 images between its ends, and has springs of 1 eV/Å² and the improved tangent. FIRE moves it to 0.3 eV/Å or for 25 steps, and then, with its top image climbing and looser limits for the others, to 0.04 eV/Å or for 80 steps. A band that passes a resting place is split there. A top image that hasn't settled is then moved on its own, by BFGS. A hop is given up if its ends relax to other places, if over 0.12 eV/Å is left on its top image, or if an atom jumps over 2.2 Å between images. In a larger cell BFGS relaxes each form and saddle to 0.01 eV/Å or for 110 steps, with a saddle kept from moving along its unstable mode, or along its band if none is found. It counts as lost there if its fastest atom's distance to one of its 4 nearest neighbours changes by over 0.3 Å. Any band still running 120 minutes into the search is stopped, and so is any relaxation at 180 minutes.", "Fixed settings of the denser bands in PET-MAD: up to 12 hops that still have no saddle, and may decide the easiest path or the barrier that was asked for, get such bands from two starts, and keep the lower. Those have 7 to 35 images between their ends, whatever number the run has set, and springs of 5 eV/Å². FIRE moves them whole for up to 250 steps, and only then do their top images climb, by BFGS. They are given up 220 minutes into the search, and in this potential the search's other two limits on time are 180 minutes longer than usual.", "Fixed settings of DFT's correction of a hop: it takes up to 10 quasi-Newton steps, which start from the potential's force constants and move no atom over 0.2 Å. They end once the next is predicted to change the energy by under 0.02 eV, or 0.06 after the last that is allowed, and that change is added. A saddle whose first forces reach 0.15 eV/Å (rms) is also tested by a step off it, if any step is left. HSE06 takes its own such steps after the semilocal functional's, from that one's geometry and force constants wherever it has settled the cell.", "The values leave out spin–orbit coupling.", "The remaining notes are on the crystal's structure and ground state.", "r²SCAN+rVV10 puts Cu's and Ag's filled d levels too high, so such a compound's gap is typically 0.6 to 1.1 eV too narrow, and can close.", "With spin–orbit coupling a gap in r²SCAN+rVV10 is usually too narrow, so it needn't be nearer the real one than the gap without."], "caution": "Some of these results are doubtful; see the notes after them.", "structure": {"cell": {"a": 6.327, "c": 12.049}, "sites": [["Ag", "4a", 0, 0, 0], ["Ga", "4b", 0, 0, 0.5], ["Te", "8d", 0.2685, 0.25, 0.125]], "relaxed_in": "r²SCAN+rVV10", "starting_structure": "a measured one from the Crystallography Open Database"}, "values": {"barrier_eV": 0.17, "path_crosses_the_crystal": "in all three directions", "hops_calculated_in_DFT": [{"between": "form A and form C", "atoms_move_by_Å": [1.68, 0.94], "saddle_above_the_lowest_form_eV": 0.17}, {"between": "form A and form C", "atoms_move_by_Å": [1.59, 0.86], "saddle_above_the_lowest_form_eV": 0.17}, {"between": "form A and form B", "length_Å": 2.47, "saddle_above_the_lowest_form_eV": 0.18}], "energy_above_the_lowest_form_eV": {"form A": 0.0, "form B": 0.05, "form C": 0.18}, "size_correction_in_the_barrier_eV": 0.01, "by_the_learned_potential_alone": {"barrier_eV": 0.13, "energies_along_the_limiting_hop_without_size_correction_eV": [0.0, 0.03, 0.07, 0.12, 0.13, 0.13, 0.12], "limiting_hop_bows_by_Å": 0.0}}, "ground_state": {"method": "r²SCAN+rVV10", "program": "our DFT code", "energy_above_hull_meV_per_atom": 0, "magnetic_order": "none"}, "repeats": [{"of": "a search for hops corrected in HSE06", "report": ["Barrier for interstitial Ag, with the same supercell's interstitial and saddle calculated again in HSE06 by VASP, and not relaxed again: 0.18 eV. VASP ran at one k-point, where it puts the saddle 0.16 eV up and our DFT code 0.15, and their difference was added to our DFT code's barrier on its mesh. The barrier includes the same +0.01 eV for the cell's size, from structures that the potential relaxed and DFT didn't. Whether the interstitial gives up its charge to the crystal's bands was tested only in our DFT code.", "Only the energies of the lowest interstitial and the limiting saddle were repeated, at one k-point, on our DFT code's structures. The hops, and any correction for the cell's size, come from structures that the potential relaxed and DFT didn't."], "run_times": {"this_calculation": ["Our DFT code, HSE06 single point, 2 runs (65 atoms, 1 k-point, charged cell): 85 to 89 s each on 32 vCPUs (AMD EPYC)."]}}], "notes_on_the_results": {"notes": ["As the potential relaxes it, without DFT, the interstitial can rest in several forms. Form A is at (0.25, 0.30, 0.38), with 2 Ga at 2.99 Å, 6 Te at 3.00 to 3.41 Å and 2 Ag at 2.72 Å. Form B, which is 0.02 eV higher, is at (0.00, 0.00, 0.76), with 4 Te at 2.85 Å, 3 Ga at 3.22 to 3.29 Å and 3 Ag at 2.84 to 3.00 Å. Form C, which is 0.11 eV higher, is a pair of Ag atoms 2.78 Å apart, in place of one on a site of Ag.", "The limiting hop runs uphill nearly all the way, so the barrier is the interstitial's own energy at its upper end, from which it has next to no barrier against falling back.", "Where the potential has the limiting hop's saddle, the Ag that moves farthest has 3 Te at 2.74 to 2.80 Å and 2 Ga at 3.49 to 3.56 Å (of the other atoms the nearest is Ag, at 2.81 Å). On the site that it leaves, its nearest Te in the perfect crystal are 4 at 2.77 Å. If its nearest Te at the saddle had stayed where they are in the perfect crystal, they would be 2.55 to 2.73 Å away.", "For comparison, r²SCAN+rVV10 by our DFT code puts the limiting saddle 0.11 eV above the same form of the interstitial, with the same correction for the cell's size, where HSE06 has 0.16. r²SCAN+rVV10's forces were already small for the interstitial, which it left as the potential had relaxed it.", "On the interstitial as the potential had relaxed it, HSE06 found forces of 0.09 eV/Å (rms), and took 1 step, which moved atoms by up to 0.05 Å. On the saddle as r²SCAN+rVV10 had relaxed it, HSE06 found forces of 0.06 eV/Å (rms), and took 1 step, which moved atoms by up to 0.14 Å.", "To the potential this lattice is squeezed, with a mean pressure of 1.0 GPa, which can shift its own values.", "In the supercell the potential has 0.13 eV for the saddle that limits its own easiest path, and on the same structures, with no atom moved, a second potential, PET-OMat, has 0.15 eV.", "The search follows a limited number of forms and hops, and can miss a lower path. Of 7 candidate hops, 4 were followed to a saddle, and 1 of those proved to be several hops in a row. The search dropped 3 of the 7 beforehand, for lying over about 5 eV halfway or for sliding to another resting place.", "The remaining notes are on the crystal's structure and ground state.", "Learned potentials relaxed some other structures of this formula and put them higher, and DFT didn't calculate them, so one may still be lower."]}, "run_times": {"this_property": ["Our DFT code, HSE06 single point (8 atoms, 32 k-points): 19 s on 16 vCPUs (AMD EPYC).", "Our DFT code, HSE06 single point, 12 runs (65 atoms, 4 k-points, charged cell): 1.8 to 3.6 min each on 32 vCPUs (AMD EPYC), summing to 29 min.", "Our DFT code, r²SCAN+rVV10 single point (8 atoms, 32 k-points): 8 s on 4 vCPUs (AMD EPYC).", "Our DFT code, r²SCAN+rVV10 single point, 7 runs (65 atoms, 4 k-points, charged cell): 30 to 37 s each on 16 vCPUs (AMD EPYC), summing to 3.9 min.", "The learned potential PET-MAD, relaxations and nudged elastic bands for an interstitial's hops, then single points of the smaller cell in PET-OMat (65 atoms, at least 4 paths, minima and saddles relaxed again with 321 atoms): 3.0 min on 16 vCPUs (AMD EPYC).", "The learned potential PET-MAD, finite-difference Hessian to precondition DFT's steps, 6 runs (65 atoms): 35 to 47 s each on 4 vCPUs (Intel Xeon), summing to 4.1 min.", "Together these used 17 vCPU-hours."]}}